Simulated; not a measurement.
{"formula": "Sc3TaFe8", "space_group": "R3m", "property": "magnetic ground state among collinear orders", "method": {"name": "r²SCAN", "program": "dft", "known_error": "On metals of V to Ni other than oxides and halides in our tests, it told rightly whether a magnet has a net moment or is an antiferromagnet in 82 of 96, made strong magnets' net moments 14% too large on average, and gave moments to 13 of 22 that have no magnetic order."}, "notes": ["The moments are spins alone, and a site's is that within a sphere whose radius is about 0.4 of its atom's shortest bond.", "A label such as Sc1 counts that element's sites, in the structure's order.", "The values with spin–orbit coupling rest on a further run, with no atom moved and the spins started along c. All the others leave it out.", "The polarisation is averaged over about 0.1 eV.", "Moments that are too large can reverse the polarisation's sign, as they do in iron.", "In our tests r²SCAN made most magnetic metals' net moments too large, a few by over half. A weak moment can be several times too large, and even a large one may not be real.", "The magnetic orders were compared without spin–orbit coupling, which is strong on Ta, and can change which is lowest."], "caution": "Some of these results are doubtful; see the notes after them.", "structure": {"cell": {"a": 4.941, "c": 24.217}, "sites": [["Sc", "3a", 0, 0, 0], ["Sc", "3a", 0, 0, 0.125], ["Sc", "3a", 0, 0, 0.4997], ["Ta", "3a", 0, 0, 0.6246], ["Fe", "3a", 0, 0, 0.3122], ["Fe", "3a", 0, 0, 0.8123], ["Fe", "9b", 0.1658, 0.8342, 0.897], ["Fe", "9b", 0.1674, 0.8326, 0.3942]], "relaxed_in": "r²SCAN", "starting_structure": "a calculated one from the Alexandria database"}, "values": {"magnetic_order": "ferrimagnetic", "kind_of_order_is_decided_in_this_method": true, "net_moment_μB_per_formula_unit": 14.08, "magnetisation_T": 0.96, "site_moments_μB": {"Sc1": -0.57, "Sc2": -0.68, "Sc3": -0.64, "Ta": -0.94, "Fe1": 2.45, "Fe2": 2.52, "Fe3": 2.46, "Fe4": 2.47}, "spin_polarisation_at_fermi_level_percent": 0, "with_spin_orbit": {"sizes_of_spin_moments_μB": {"Sc": {"from": 0.57, "to": 0.68}, "Ta": 0.94, "Fe": 2.47}, "net_spin_moment_μB_per_formula_unit": 14.14}, "without_it_on_the_same_k_points": {"sizes_of_spin_moments_μB": {"Sc": {"from": 0.57, "to": 0.68}, "Ta": 0.95, "Fe": 2.48}, "net_spin_moment_μB_per_formula_unit": 14.13}, "list_of_orders": [{"order": "the ground state's order (spins opposed in none of the Fe1–Fe3 pairs at 2.45 Å, none of the Fe1–Fe4 pairs at 2.45 Å, none of the Fe2–Fe3 pairs at 2.49 Å, none of the Fe2–Fe4 pairs at 2.50 Å and all of the Fe4–Ta pairs at 2.87 Å)", "energy_meV_per_magnetic_atom": 0}, {"order": "spins opposed in none of the Fe1–Fe3 pairs at 2.45 Å, all of the Fe1–Fe4 pairs at 2.45 Å, none of the Fe2–Fe3 pairs at 2.49 Å, none of the Fe2–Fe4 pairs at 2.50 Å and none of the Fe4–Ta pairs at 2.87 Å (0.4 μB on Ta)", "energy_meV_per_magnetic_atom": 81}, {"order": "spins opposed in all of the Fe1–Fe3 pairs at 2.45 Å, none of the Fe1–Fe4 pairs at 2.45 Å, none of the Fe2–Fe3 pairs at 2.49 Å and none of the Fe2–Fe4 pairs at 2.50 Å (0.1 μB on Ta)", "energy_meV_per_magnetic_atom": 82}]}, "ground_state": {"method": "r²SCAN", "program": "dft", "energy_above_hull_meV_per_atom": 0}, "notes_on_the_results": {"notes": ["By their coarse meshes of k-points, the list's energies can be several meV off.", "This is the lowest state found from 63 collinear starts. The list's distances and energies, per Fe, are from rougher runs with fewer k-points, on the structure relaxed from parallel spins. Some spins of a parallel start turned over by themselves, so there is no relaxed parallel state to compare with. The list leaves out further states, from +101 up."]}}